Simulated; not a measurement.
{"formula": "Mg3Pd4Ga7", "space_group": "C2/m", "property": "plasma frequency and Fermi velocity", "method": {"name": "r²SCAN", "program": "The DFT code and BoltzTraP2 26.3.1", "known_error": "In our tests on 28 metals, its plasma frequencies missed the measured ones by 13% in the median and were mostly too high, most of all in the magnets Fe and FeSn, at 1.7 and 2.6 times the measured."}, "notes": ["BoltzTraP2 interpolated the bands from 5096 irreducible k-points. The sums over the Fermi surface are at 300 K, without spin–orbit coupling. The plasma frequency is Drude's, unscreened. All electrons are taken to have one mean free path λ, which isn't calculated. Correlations that make electrons heavier are left out."], "caution": "The crystal's structure or ground state is in some doubt; see the notes after the results.", "structure": {"cell": {"a": 12.873, "b": 4.376, "c": 10.089, "beta": 122.6}, "sites": [["Mg", "2a", 0, 0, 0], ["Mg", "4i", 0.3554, 0, 0.2929], ["Pd", "4i", 0.0795, 0, 0.8093], ["Pd", "4i", 0.2374, 0, 0.6718], ["Ga", "2c", 0, 0, 0.5], ["Ga", "4i", 0.1726, 0, 0.385], ["Ga", "4i", 0.3151, 0, 0.9666], ["Ga", "4i", 0.4627, 0, 0.7931]], "relaxed_in": "r²SCAN", "starting_structure": "a calculated one from the Alexandria database"}, "values": {"plasma_frequency_eV": 4.94, "rms_fermi_velocity_1e5_m_per_s": 7.54, "resistivity_times_mean_free_path_1e-16_ohm_m2": 16.1, "lowest_plasma_frequency_eV": 4.14, "highest_plasma_frequency_eV": 5.53, "resistivity_times_mean_free_path_along_best_axis_1e-16_ohm_m2": 12.8, "resistivity_times_mean_free_path_along_worst_axis_1e-16_ohm_m2": 22.5}, "ground_state": {"method": "r²SCAN", "program": "dft", "energy_above_hull_meV_per_atom": 55, "magnetic_order": "none"}, "notes_on_the_results": {"notes": ["The plasma frequency is 5.53 eV along b, 5.04 at 17° from the normal to the bc plane and 4.14 at 17° from c, with a root mean square of 4.94. On their own k-mesh, these sums have 0.28 states per eV and atom at the Fermi level.", "The resistivity times λ is 12.8 × 10⁻¹⁶ Ω m² along b, 15.6 at 5° from [101] and 22.5 at 11° from [10−1], with a harmonic mean of 16.1.", "The remaining notes are on the crystal's structure and ground state.", "The crystal's relaxation moved far from the starting structure."]}, "run_times": {"this_property": ["r²SCAN single point with band energies, 13 runs (14 atoms, 200 k-points): from 12 s (bands at 88 k-points) to 2.1 min (bands at 1,274 k-points) on 16 vCPUs, summing to 8.0 min.", "BoltzTraP2, band interpolation and Boltzmann transport, 4 runs (14 atoms, 7 bands): from 5 s (88 irreducible k-points) to 16 s (1,721 irreducible k-points) on 4 vCPUs (Intel Xeon), summing to 36 s.", "BoltzTraP2, band interpolation and Boltzmann transport (14 atoms, 7 bands, 5,096 irreducible k-points): 2.6 min on 32 vCPUs (AMD EPYC).", "Together these used 3.6 vCPU-hours."]}}